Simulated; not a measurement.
{"formula": "AgGaSe2", "space_group": "I-42d", "property": "core-level shift in X-ray photoemission", "of": {"line": "Ga 2p", "reference": "gallium, in space group 64"}, "method": {"name": "r²SCAN without spin–orbit coupling, with a core electron taken out of one atom in a supercell of 64 atoms, and the valence electrons relaxed (ΔSCF). Our own script subtracts the reference crystal's result", "program": "VASP 6.6.1, with our DFT code and pydefect 0.10.1 for a charged supercell's images", "known_error": "In our tests on 31 lines of mostly covalent crystals with a gap and no oxygen or halogen, it missed the measured shifts by 0.3 eV on average, usually too high, and by about 0.9 in diamond, AlN and ZnS, while in ionic oxides most shifts were about 1 eV too high."}, "notes": ["The hole leaves the supercell charged. The screening part includes a correction of +0.23 eV for its periodic images, with the electrons' permittivity of 7.7 to 7.8 that our DFT code gives in r²SCAN.", "Counted from the valence band's top, as the known error's measurements of such crystals are too, a shift tells as much of that top as of the atom's charge. Counted from the Fermi level, as most spectra are, the line would lie higher by up to that top's real distance from the conduction band. The top is r²SCAN's, whose error differs between kinds of state, so a small shift between two crystals with unlike tops may be the functional's.", "A positive shift is a higher binding energy than the reference's. The initial-state part is from the level's depth in the ground state, and the screening part is positive where the hole is screened less well than in the reference. Satellites, vibrations and surfaces are left out.", "The level's depth is from the crystal's own cell, and the screening part from two runs of the supercell with the same settings, with the hole and without. There the hole's atom is a species of its own, and the others may have softer PAW files.", "The reference was calculated at its measured structure.", "The remaining notes are on the crystal's structure and ground state.", "r²SCAN puts Cu's and Ag's filled d levels too high, so such a compound's gap is typically 0.6 to 1.1 eV too narrow, and can close."], "values": {"binding_energy_from_the_valence_band_top_eV": 1117.04, "binding_energy_shift_eV": 0.64, "initial_state_part_eV": -0.19, "screening_part_eV": 0.84, "counted_from": "the valence band's top", "reference_counted_from": "the Fermi level"}, "structure": {"cell": {"a": 6.016, "c": 10.995}, "sites": [["Ag", "4a", 0, 0, 0], ["Ga", "4b", 0, 0, 0.5], ["Se", "8d", 0.2823, 0.25, 0.125]], "relaxed_in": "r²SCAN", "starting_structure": "a measured one from the Crystallography Open Database"}, "ground_state": {"method": "r²SCAN", "program": "our DFT code", "energy_above_hull_meV_per_atom": 0, "magnetic_order": "none"}, "run_times": {"this_property": ["Our DFT code, r²SCAN DFPT permittivity and Born charges with their ground state (8 atoms, 200 k-points, further k-points of its own for the field's response): 35 s on 16 vCPUs (AMD EPYC).", "pydefect, image-charge correction: 2 s on 4 vCPUs (AMD EPYC).", "Its runs, timed or not, include those on its reference."]}}